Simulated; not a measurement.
{"formula": "KH3Se2O6", "space_group": "Pbcn", "property": "relaxed structure and ground state", "method": {"name": "r²SCAN+rVV10", "program": "dft", "in_general": "The crystal is relaxed with density functional theory in a plane-wave PAW code, using r²SCAN+rVV10, with spin. That is r²SCAN, a meta-GGA functional, with the nonlocal rVV10 term for dispersion forces. DFT starts from a learned potential's guess (PET-MAD or PET-OMat) where that lies near the starting structure, and from the starting structure too where the guess goes far. A few collinear magnetic orders are tried wherever a moment survives, and the relaxation keeps the starting symmetry unless such an order lowers it. All this is at 0 K, for perfectly ordered crystals, without zero-point energy, spin–orbit coupling or a Hubbard U.", "caveats": ["In the real crystal, the H of each of the shortest hydrogen bonds lies in one of two places at random. Here it lies midway between them."]}, "values": {"volume_Å3_per_atom": 12.59, "density_g_per_cm3": 3.25, "formation_energy_eV_per_atom": -1.132, "cohesive_energy_eV_per_atom": 3.67, "band_gap_eV": 5.02, "least_direct_gap_eV": 5.02, "magnetic_order": "none"}, "structure": {"cell": {"a": 15.927, "b": 6.075, "c": 6.246}, "sites": [["K", "4c", 0, 0.1815, 0.25], ["H", "4c", 0, 0.62, 0.25], ["H", "8d", 0.1751, 0.0649, 0.5356], ["Se", "8d", 0.1505, 0.3208, 0.7971], ["O", "8d", 0.0638, 0.3894, 0.6443], ["O", "8d", 0.1124, 0.1091, 0.9359], ["O", "8d", 0.2103, 0.1889, 0.5973]], "relaxed_in": "r²SCAN+rVV10", "starting_structure": "a calculated one from the Materials Project", "before_relaxation": {"space_group": "Pbcn", "cell": {"a": 16.252, "b": 6.403, "c": 6.478}, "sites": [["K", "4c", 0, 0.1886, 0.25], ["H", "4c", 0, 0.6233, 0.25], ["H", "8d", 0.172, 0.0585, 0.531], ["Se", "8d", 0.1502, 0.308, 0.7908], ["O", "8d", 0.0634, 0.3866, 0.6491], ["O", "8d", 0.1112, 0.1091, 0.9328], ["O", "8d", 0.2069, 0.1785, 0.5914]]}}, "notes_on_the_results": {"notes": ["Relaxed KH₃Se₂O₆: space group Pbcn, 48 atoms in the primitive cell, 12.59 Å³ per atom, 3.25 g/cm³", "Neighbours: K has 8 O at 2.69 to 2.95 Å. H1 has 2 O at 1.21 Å (175° apart). H2 has 1 O at 1.01 Å, and faces 1 O at 1.58 Å (O–H···O 174°). Se has 3 O (1 at 1.67, 1 at 1.73 and 1 at 1.76 Å) [SeO₃ trigonal pyramid]. O1 has 1 H at 1.21 Å, 1 Se at 1.73 Å and 2 K at 2.87 and 2.95 Å. O2 has 1 H at 1.58 Å on another atom, 1 Se at 1.67 Å and 2 K at 2.69 and 2.77 Å. O3 has 1 H at 1.01 Å and 1 Se at 1.76 Å. The shortest K–K distance is 3.82 Å.", "The strongest bonds, judged by their lengths, form layers, and the shortest contact between those is Se–O at 2.90 Å.", "Formation energy: −1.132 eV per atom, from bcc K (space group Im-3m), H₂ molecules, trigonal Se (space group P3_121) and O₂ molecules.", "Magnetism: no moments survive from a start with parallel spins.", "Band gap (r²SCAN+rVV10): 5.02 eV, direct, at Γ."]}, "run_times": {"this_calculation": ["The learned potential PET-MAD, first guess at the structure, which DFT may not use (48 atoms): 16 s on 4 vCPUs (AMD EPYC).", "r²SCAN+rVV10 single point (48 atoms, 18 k-points, spin-polarised): 10 s on 16 vCPUs (AMD EPYC).", "r²SCAN+rVV10 relaxation, 2 runs (48 atoms): 21 s (60 k-points, 2 steps) and 31 s (18 k-points, 10 steps) on 16 vCPUs (Intel Xeon).", "r²SCAN+rVV10 single point with band energies, 2 runs (48 atoms, 18 k-points): 14 s (bands at 4 k-points) and 43 s (bands at 48 k-points) on 16 vCPUs (AMD EPYC).", "Together these used 33 vCPU-minutes."]}}